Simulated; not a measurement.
{"step": "Ru(CH2CHCHCH2)(PhEt)* + O* → Ru(CH2CHCHCH2)* + cyclo[C(CH2CH3)(O)CHCHCHCHCH]*", "covered_by": "O*, 12 in the cell, or 7.5 a nm²", "abbreviations": {"PhEt": "ethylbenzene, C8H10"}, "face": "Ru(0001)", "about": "Part of a network of reactions for the thermal atomic layer deposition of Ru on itself. The slab was cut from the crystal at rev-vdW-DF2's lattice (a = 2.711, c = 4.276 Å), and is 6.4 Å thick, with its lowest 50% of atoms held. In rev-vdW-DF2's tests of this slab with Cl, CO and an adatom, a finer k-mesh than the energies' moved an energy of adsorption by up to 0.01 eV (0.5%), a wider cell (where the site was the same) by 0.01 eV (0.6%), and more held layers by 0.07 eV (3.3%), where the percentages are of those energies' mean size.", "method": "Plane-wave PAW DFT in our DFT code. rev-vdW-DF2 made the structures and vibrations, from starts that learned potentials proposed, and r²SCAN+rVV10, optB88-vdW and RPBE are single points on those structures. optB88-vdW is close kin to rev-vdW-DF2, so their agreement shows little. RPBE has no dispersion, so it binds large fragments too weakly, to the slab and to each other. A star marks what is adsorbed. Energies are electronic, with no zero-point energy unless they say so. PET-MAD ran with D3 dispersion. The slab is Ru100, with its lowest 50 atoms held, in a cell of 1.59 nm² by 25 Å, with a dipole correction. Its k-mesh is 2×2 shifted for structures and 3×3 shifted for energies, which are extrapolated from a Gaussian smearing of 0.2 eV. Each energy had a search for lower electronic states. rev-vdW-DF2's also tested for a magnet, and the other methods have spin only where it found one. In a bond or a structure the slab's atoms are marked (s) and the layer's (l), and z is from the slab's highest atom under the layer alone. Atoms count as bonded within 1.22 times the sum of their covalent radii plus 0.1 Å, and hollows of different stacking aren't told apart. Wavenumbers are with the slab held still, so by the reduced mass the stretch of a bond to one of its atoms is too low, by up to about half where that atom is much the lighter. The layer is held still too, so the stretch of a heavy atom's bond to one of its light atoms can be several times too low. The layer's copies are spectators, and whatever the equation names is added to them. Every structure has that same count, which stay whole on the slab but are arranged anew, and its energy is taken against the layer alone, as its own search arranged it, which needn't be the lowest way. What is added can squeeze the spectators into the rest of a small cell, which can cost more than on a wide face at this coverage. Only a metal atom that is added, bare or in a complex, may bond to spectators, and not if one of its ligands is their like. Any other bond to one counts as another species, and so as another step. Whether such a layer would form, or last at a process's temperature, isn't tested here. Each reactant and product is at its lowest found, in a cell of its own with the whole layer. But Ru(CH2CHCHCH2)(PhEt)* was sought by landing the free molecule, so a lower form may lie behind a barrier. A path may pass through such a form, and the values still count from the given one.", "the_layer_alone_in_rev-vdW-DF2": {"copies_by_their_bonds": {"O to 3 Ru": 12}}, "search": "The learned potential PET-MAD began 64 scans, tried tops in 48 further arrangements of the spectators, and refined the lowest. A further search put DFT's top on the clean face among the spectators. Another search began from a low pose of Ru(CH2CHCHCH2)(PhEt)* that DFT had relaxed. DFT tried only the lowest few paths, and a lower one may exist. Moves between sites, of the spectators too, are taken to be faster than the step.", "known_errors": ["Against 15 barriers of small molecules on Ru, Rh, Ir and NiAl, derived from measurements (three are those of functionals that match molecular beams, one of them RPBE), the mean absolute error was 0.41 eV (46% of the mean size) in rev-vdW-DF2, 0.50 (55%) in r²SCAN+rVV10, 0.35 (39%) in optB88-vdW and 0.16 (18%) in RPBE. On average rev-vdW-DF2 put the 7 from the gas 0.56 eV (77%) too low, the 5 splittings on the surface 0.29 eV (31%) too low and the 3 recombinations 0.28 eV (22%) too high. In rev-vdW-DF2, 29 differences between them of over 0.2 eV (0.87 on average) were 58% off, and 86% had the right sign. So rev-vdW-DF2 missed our pass mark (0.2 eV and 25%, with differences under 50% off and 85% right in sign). RPBE met it. Trends between faces are barely tested. No measured case had a halogen, a precursor or a large ligand, or was on Mo or a silicide.", "In all 26 whole reactions that were checked against tabulated enthalpies (of metal halides, carbonyls and RuO₄), all four methods put the way from the gaseous precursor to the film too far uphill, by a mean 1.6 to 1.9 eV a molecule (47% to 57% of the mean size). Their spread doesn't show this error, and how it's shared among the steps is unknown.", "That check is of clean faces. Among spectators only two values were checked, water's binding among O on Ru and CO's barrier to burning among O on Rh (with 0.44 of a layer, against the measured 0.5), and the mean absolute error was 0.18 eV (20% of the mean size) in rev-vdW-DF2, 0.33 (37%) in r²SCAN+rVV10, 0.18 (21%) in optB88-vdW and 0.27 (30%) in RPBE. These are too few for a pass.", "A lower arrangement may exist. A fragment that is no step's reactant has seldom had such a start.", "Of 161 random states and tops on covered faces, a search twice as long from another seed found one lower by over 0.1 eV for 29 (18%), by 1.12 eV at most, and only a higher one for 25. It found one for 1 of the 2 that had none.", "In 14 random cases with no spin in the narrower cells, VASP's r²SCAN+rVV10 gave the saddles' heights over their two ends within 0.008 eV of this program's on average (1.0% of their mean size), and 0.04 eV at worst."], "outcome": "The top is a saddle that was converged on DFT's forces, with a negative curvature along its mode. DFT relaxations from its two sides gave the structures before and after it. Those could stop at 0.05 eV/Å, so either may be a shelf and no true minimum. It's the highest point of a path of several stages, not all of which DFT followed.", "top_above_the_reactants_eV": {"covered": {"rev-vdW-DF2": 1.56, "r²SCAN+rVV10": 1.48, "optB88-vdW": 1.49, "RPBE": 1.69, "range": "0.21 eV, 14% of their mean size (0.08 eV without RPBE)"}, "clean": {"r²SCAN+rVV10": 2.18, "optB88-vdW": 1.91, "RPBE": 1.96}}, "rates": {"about": "By transition-state theory, at kT/h over the highest in free energy of the top and the two sides, with no tunnelling, diffusion or count of equivalent paths. Where two fragments meet, a constant is per site, and is to be multiplied by both coverages. The adsorbate's atoms vibrate harmonically on a rigid slab, with imaginary modes and those under 50 cm⁻¹ raised to that, which understates the entropy of what is loosely bound. They leave out the layer's own vibrations and the entropy of its arrangements. The products apart have no energy here, so no rise to them is counted.", "°C": [200, 300, 400], "forward": {"rev-vdW-DF2_zero_point_change_to_the_top_eV": 0.06, "rev-vdW-DF2_prefactor_over_the_top_at_300_°C_per_s": "5.8e+12", "log10_rate_constant_per_s": {"rev-vdW-DF2": [-4.6, -1.5, 0.6], "r²SCAN+rVV10": [-3.7, -0.8, 1.2], "optB88-vdW": [-3.8, -0.9, 1.1], "RPBE": [-5.9, -2.6, -0.3], "range": [2.2, 1.8, 1.5], "range_without_RPBE": [0.9, 0.7, 0.6]}}}, "in_rev-vdW-DF2": {"apart": {"Ru(CH2CHCHCH2)(PhEt)*": "Ru to 4 Ru; H to 1 Ru; C to 1 Ru (×5)", "O*": "O to 3 Ru"}, "along_the_path": {"before": {"eV_against_the_top_on_the_structures_mesh": -0.52, "parting_Ru1–C28_Å": 2.17, "forming_C19–O30_Å": 1.49, "bonded": "Ru to 3 Ru; C to 1 Ru (×4); O to 2 Ru"}, "top": {"eV_against_the_top_on_the_structures_mesh": 0.0, "parting_Ru1–C28_Å": 2.7, "forming_C19–O30_Å": 1.48, "bonded": "Ru to 3 Ru; C to 1 Ru (×4); O to 1 Ru"}, "after": {"eV_against_the_top_on_the_structures_mesh": -0.61, "parting_Ru1–C28_Å": 3.26, "forming_C19–O30_Å": 1.45, "bonded": "Ru to 3 Ru; C to 1 Ru (×5); O to 1 Ru"}}, "at_the_top": {"bonds_to_the_slab_Å": {"Ru1–Ru(s)": [2.54, 2.57, 2.97], "C20–Ru(s)": [2.15], "C22–Ru(s)": [2.3], "C24–Ru(s)": [2.31], "C26–Ru(s)": [2.35], "O30–Ru(s)": [2.13]}, "own_bonds_Å": {"Ru1–C2": 2.26, "Ru1–C5": 2.2, "C2–C5": 1.42, "Ru1–C7": 2.2, "C5–C7": 1.42, "Ru1–C9": 2.17, "C7–C9": 1.42, "C12–C16": 1.53, "C16–C19": 1.54, "C19–C20": 1.51, "C20–C22": 1.46, "C22–C24": 1.42, "C24–C26": 1.47, "C19–C28": 1.51, "C26–C28": 1.4, "Ru1–O30": 2.16, "C19–O30": 1.48}, "bader_charge_e": -0.2, "bader_charges_e": {"Ru1": 0.51, "C2": -0.15, "C5": -0.09, "C7": -0.09, "C9": -0.11, "C12": 0.03, "C16": 0.05, "C19": 0.42, "C20": -0.15, "C22": -0.1, "C24": -0.11, "C26": -0.1, "C28": -0.09, "O30": -0.92}, "work_function_eV": {"the_layer_alone": 6.06, "with_it": 4.62}, "wavenumbers_cm-1": "168i 40 64 70 90 102 128 135 147 161 185 201 221 256 279 290 329 334 351 371 401 414 458 473 485 509 538 553 588 618 664 704 744 759 760 834 848 867 869 879 907 915 930 939 945 950 954 974 1007 1039 1047 1056 1057 1100 1125 1134 1167 1197 1205 1270 1286 1289 1344 1358 1364 1367 1379 1430 1432 1442 1448 1454 1455 1462 2942 2950 3004 3010 3018 3021 3026 3028 3040 3047 3056 3062 3069 3090 3111 3113", "to_the_nearest_spectators_Å": ["H21–O(l) 2.29", "H4–O(l) 2.30", "H27–O(l) 2.41"], "structure_Å": "Ru1 0.00 0.00 2.03; C2 -2.02 0.76 2.70; H3 -2.39 1.75 2.43; H4 -2.74 -0.04 2.57; C5 -1.11 0.72 3.79; H6 -0.79 1.63 4.30; C7 -0.49 -0.52 4.11; H8 0.28 -0.54 4.88; C9 -0.73 -1.64 3.26; H10 -1.73 -1.87 2.90; H11 -0.07 -2.50 3.35; C12 3.90 0.08 4.99; H13 4.94 0.19 4.63; H14 3.51 1.08 5.19; H15 3.94 -0.46 5.95; C16 3.03 -0.68 3.99; H17 2.04 -0.85 4.41; H18 3.46 -1.68 3.77; C19 2.90 0.04 2.63; C20 4.27 0.10 1.98; H21 4.88 -0.76 2.28; C22 5.00 1.36 2.07; H23 6.04 1.35 2.43; C24 4.28 2.59 2.09; H25 4.78 3.49 2.45; C26 2.83 2.55 2.27; H27 2.35 3.51 2.49; C28 2.22 1.38 2.71; H29 1.35 1.48 3.38; O30 2.00 -0.79 1.81; Ru(s) 1.46 0.04 -0.08; Ru(s) 0.00 -2.13 -0.03; Ru(s) -1.31 0.13 -0.14; Ru(s) 4.12 0.11 -0.16; Ru(s) 5.39 2.43 0.06; Ru(s) 2.74 2.44 -0.08; O(l) 6.79 -1.44 1.20; O(l) -3.96 -1.44 1.21; O(l) 2.64 5.51 1.19"}}, "notes": ["Some of the clean face's values are from a cell of another width."], "doubts": ["Some of these results are doubtful; see the notes after them."], "notes_on_the_results": {"doubts": ["Ru(CH2CHCHCH2)(PhEt)* has a ring that lies on the surface, and holds its Ru by only one carbon, so it's well on the way to splitting.", "In rev-vdW-DF2 1 of 7 starts of Ru(CH2CHCHCH2)(PhEt)* didn't stay as they were. The lowest of those became Ru(CH2CHCHCH2)* + PhEt*, 0.00 eV below the given state, which may be short-lived.", "Ru(CH2CHCHCH2)(PhEt)* on the clean face is 0.16 eV higher in rev-vdW-DF2 in the lowest pose found with no bond past the usual limit.", "The new bond has already formed in the minimum before this top. DFT didn't follow the way there, so the barrier may be too low.", "On the clean face, past the top the new bond has formed, but the products are still joined. DFT didn't follow the rest of the way, so the barrier may be too low."]}, "run_times": ["a search for a fragment's layers with the learned potential PET-MAD (137 atoms): 3,325 s on 16 vCPUs (AMD EPYC).", "anneals by molecular dynamics, and relaxations with a learned potential, and not DFT (112 atoms): 113 s on one shared H100.", "relaxations with a learned potential, and not DFT (112 atoms): 1 s on one shared H100.", "rev-vdW-DF2 relaxation of a slab in our DFT code, 4 runs (112 atoms): 83 to 99 s each on 16 vCPUs (AMD EPYC).", "rev-vdW-DF2 single point on a slab in our DFT code, with a search for lower electronic states, 4 runs (112 to 142 atoms): 46 to 1,928 s each on 16 vCPUs (AMD EPYC, Intel Xeon).", "a search for a fragment's poses with the learned potential PET-MAD (129 atoms): 1,349 s on 16 vCPUs (AMD EPYC).", "a search for a step's saddles with the learned potential PET-MAD, 4 runs (130 to 142 atoms): 473 to 8,365 s each on 16 vCPUs (AMD EPYC).", "a search for a fragment's poses among spectators with the learned potential PET-MAD (141 atoms): 1,886 s on 16 vCPUs (Intel Xeon).", "rev-vdW-DF2 search for a saddle and its ends in our DFT code, with the learned potential PET-MAD choosing the steps, 2 runs (142 atoms): 2,921 to 3,188 s each on 16 vCPUs (AMD EPYC).", "r²SCAN+rVV10 single point on a slab in our DFT code, with a search for lower electronic states, 2 runs (112 to 142 atoms): 363 to 1,080 s each on 16 vCPUs (AMD EPYC, Intel Xeon).", "optB88-vdW single point on a slab in our DFT code, with a search for lower electronic states, 2 runs (112 to 142 atoms): 110 to 207 s each on 16 vCPUs (AMD EPYC, Intel Xeon).", "RPBE single point on a slab in our DFT code, with a search for lower electronic states, 2 runs (112 to 142 atoms): 75 to 359 s each on 16 vCPUs (AMD EPYC, Intel Xeon).", "rev-vdW-DF2 force constants of an adsorbate by finite differences in our DFT code, 5 runs (142 atoms): 1,428 to 3,860 s each on 16 vCPUs (AMD EPYC, Intel Xeon)."]}